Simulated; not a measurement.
{"formula": "NbCrPt2", "space_group": "P4/mmm", "property": "Bader charges", "method": {"name": "r²SCAN, with Bader's analysis of the density", "program": "our DFT code", "known_error": "In our tests on over 100 crystals, our DFT code's and VASP's mean charges of an element differed by 0.01 e in the median, and by about 0.3 e at most, in perchlorates, where our DFT code's match a calculation with all the electrons."}, "notes": ["A Bader charge is not an oxidation state: in a salt it's usually smaller, and in an alloy it also counts how the atoms share the space.", "Our own script averages the atoms' charges, and gives any maximum of the density on a bond between two like atoms of a non-metal or metalloid to those atoms.", "Electrons between the atoms, as in an electride, count as an atom's unless the density has a maximum there.", "The values leave out spin–orbit coupling.", "The remaining notes are on the crystal's structure and ground state.", "r²SCAN puts the magnetic metals Cr, Fe and Co too low in energy beside many of their compounds, so one that has been made can seem unstable, most of all where that element is among its competing phases.", "r²SCAN can give a metal moments that are too large, or that the real one lacks, and can choose the wrong order."], "values": {"mean_charges_e": {"Nb": 1.29, "Cr": 0.8, "Pt": -1.05}, "mean_basin_volumes_Å3": {"Nb": 12.9, "Cr": 10.6, "Pt": 18.7}}, "structure": {"cell": {"a": 3.91, "c": 3.981}, "sites": [["Nb", "1a", 0, 0, 0], ["Cr", "1c", 0.5, 0.5, 0], ["Pt", "2e", 0, 0.5, 0.5]], "relaxed_in": "r²SCAN", "starting_structure": "a calculated one from the Alexandria database"}, "ground_state": {"method": "r²SCAN", "program": "our DFT code", "energy_above_hull_meV_per_atom": 81, "magnetic_order": "ferrimagnetic"}, "run_times": {"this_property": ["Our DFT code, r²SCAN single point with Bader charges (4 atoms, 3,528 k-points, spin-polarised): 61 s on 4 vCPUs (AMD EPYC)."]}}